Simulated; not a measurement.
{"film": "Ni", "face": "Ni(111)", "precursor": "Ni(CH2CHCH2)2", "co_reactants": ["H2"], "about": "A calculated cycle of thermal atomic layer deposition (ALD), in growth on one face of the film itself, so it says nothing of nucleation on another material. Its values are calculated, and use a measurement only where they say so. The precursor and the process may never have been tried, and volatility wasn't calculated. * marks an adsorbed species, (g) a gas and (s) a solid. Formulas show which atoms are joined, and no multiple bonds.", "caveat": "In rev-vdW-DF2's tests of this slab with Cl, CO and an adatom, a finer k-mesh than the energies' moved an energy of adsorption by up to 0.01 eV (0.8%), a wider cell (where the site was the same) by 0.007 eV (0.4%), and more held layers by 0.01 eV (0.6%), where the percentages are of those energies' mean size. r²SCAN+rVV10 makes the clean slab a stronger magnet than rev-vdW-DF2 does (0.81 μB an atom against 0.65), and can stand apart on it: counted from CH₄ and H₂, it puts a C atom 0.48 eV higher, against at most 0.13 on the pure metals without spin.", "series": ["Thermal ALD on Ni(111) with H2, in which the metal's precursor changes", "Thermal ALD on Ni(111) from Ni(CH2CHCH2)2, in which the co-reactant changes", "Thermal ALD from Ni(CH2CHCH2)2 and H2, in which the film or its face changes"], "conditions": "Ni(CH2CHCH2)2 at 10 Pa for 2 s, then H2 at 100 Pa for 10 s, each followed by 5 s in vacuum.", "method": {"slab": "The slab was cut from the crystal at rev-vdW-DF2's lattice (a = 3.497 Å), and is 6.1 Å thick, with its lowest 50% of atoms held. It's a magnet in rev-vdW-DF2, with up to 0.7 μB on an atom, and the learned potentials that proposed its structures take no spin.", "dft": "Plane-wave PAW DFT in our DFT code. Each adsorbed fragment and each step was calculated alone on a slab about 11 to 14 Å wide. Learned potentials proposed poses and paths, and rev-vdW-DF2 gave the structures and the adsorbates' harmonic vibrations. r²SCAN+rVV10, optB88-vdW and RPBE are single points on those. optB88-vdW is close kin to rev-vdW-DF2, so their agreement shows little. RPBE has no dispersion, and can leave a molecule unbound on those structures, which acts as a false barrier to its landing, so its kinetics means little for bulky precursors.", "network": "The steps were listed by rule: the loss of each ligand, the scissions of small fragments, chosen transfers of H and of ligands, and the ways to volatile products. A step outside that list may be faster. A metal complex or silane that any of our cycles doses is taken only in the pose in which it lands, even where a step makes it on the face. Some have a form that is lower by 0.2 to about 2 eV, so such a step can be far too slow. A larger ligand breaks down only by the one or two routes that a rough search with the learned potential PET-MAD found easiest, and takes H in one order. That choice matters: for one Ru precursor, adding other cycles' carbon fragments cut the growth 7 to 600 times, and the precursor's own deposition thousands of times.", "rates": "Harmonic transition-state theory, on the adsorbates' own modes less a saddle's lowest, with those under 50 cm⁻¹ raised to that, and ideal gases with their full entropy. There's no tunnelling, and equivalent paths count once. Diffusion and a molecule's landing in its adsorbed state are assumed to have no barrier. An atom joins or leaves a solid, with no barrier, as a bare adatom. On a flat face a lone one usually lies well above the solid, so the last ligand may leave more easily at a real step or island. A metal atom can also do so with one of the face's O, as at a kink, and in a further run with one halogen. Either can give etching, which may or may not be real. Where DFT's layers of a compound film's own elements, or of Al or Zn, gather into islands, atoms also pass straight between those and the solids, which can speed etching as well as growth, though a step's values are a lone adatom's. Other atoms first have to leave theirs.", "simulation": "Our own mean-field rate equations, with 15 sites a nm² and nothing fitted to measurements, ran from the clean face for up to 100 cycles. Residues can go on building up for thousands, so even a growth that isn't marked as still changing may later fall, or stop. By-products never return, one with a metal, Si or B but no C or H leaves no faster than its vapour pressure in that functional allows (where it isn't also a reactant, and the calculated solids and 100 Pa of O2 can make it up; RPBE's is often many powers of ten above the others', and can give false etching), and the face keeps its structure. In a cycle, residues stay on top and block the face, and a solid that their chemical potentials favour is only noted. The precursor was also run by itself, on the steps that all its cycles on this face share, and once more with its metal's carbides, nitrides, oxides and phosphides free to grow and one atomic layer of the film within reach. Any carbon of its own can also become graphite, with no barrier, in a third such run, and in no other. In those three its own O, and its N except on a nitride, are crowded as its other fragments are. No other solid has a surface of its own, so the model can miss the growth of an oxide that ends a real window. The cycles ended sooner only where they repeated exactly, or were very slow to integrate. Any others are marked as still changing if their deposit varied by over 5% plus 0.005 atoms a nm² in the last 30, unless they swing. A swing's mean can depend on the time steps. Bare foreign adatoms that are under 1e-20 a site name no solid, unless the face also holds islands of them, or bare carbon chains.", "crowding": "A fragment's binding weakens as in DFT's layers of it, or of one with the same two or more atoms other than H, and steeply beyond the densest, which a small cell can make too sharp for a large ligand. Any other, and NH3, is raised by the layer's spreading pressure times its van der Waals footprint, and if it's volatile by at most its binding. Any attraction in DFT's layers is left out, unless single atoms gather into islands. A gas with a calculated vapour pressure counts as volatile above 1e-4 Pa, a sharp switch that can itself start or stop the growth. Only this cycle's own layers lend their curves, so another cycle on this face may crowd the same fragment differently. A molecule that may lie on top of the layer takes almost no room, so one that evaporates slowly can pile up past a layer. A metal complex's saddle is raised as its reactants are, and any other by the mean of its two sides. There are no hydrogen bonds between unlike species, so NH3 and H2O are hindered too much. In 5678 of our rev-vdW-DF2 calculations of a fragment or a saddle in a layer of another, made after this rule was chosen, the mean rise was 0.52 eV, and 0.80 eV by this rule, whose mean error was 0.50 eV (77% of the rises' mean size). 40% of those layers were of O, CO, Cl or F, and 75% on pure metals. A full layer can jam, since a step's products need their whole size in it, which can give a false lack of growth. Growth can be very sensitive to those sizes: making one residue 7% smaller cut one cycle's a hundredfold, and giving fragments that differ only in H their own sizes, in place of one, moved some onsets by over 200 K, in several functionals alike. The model also assumes that H crowds only H, that bare metal atoms crowd only each other, that a co-reactant's own O, N, halogen, Si, B, Al or Zn species crowd only each other (but for O beside a halide or oxide precursor), and that all the rest crowd each other. In DFT's layers those groups do crowd each other. The assumption stands in for a real layer's defects and for reactions on top of it, so the groups' amounts can add up to more than a real face holds. One further run has a single group. Where a layer was calculated in two cells, and its lone fragment binds more strongly in the wider one than in the narrower, that gain is left out, as is any smaller repulsion."}, "checks_against_measurements": ["This model missed our pass mark against published processes (70% of each outcome right, and temperatures within 50 K, better than guessing their median and 75% in order). So did an earlier version, whose cases guided its changes. It ran at its own doses, on flat faces, and is fitted to no case, but wasn't built blind to any. Growth counted, self-limited or not, at any temperature that the paper tried, unless one foreign solid stayed favoured. The figures are rev-vdW-DF2's. Its new cases are too few for a pass. Of 6 processes that grew the metal, it grew it in 3, but all of those are just old cases with one more dose. In 6 that grew an oxide or a nitride, it grew no metal, but nothing else either. For 7 precursors, its temperatures of decomposition were a mean 219 K from the published ones (42% of the absolute temperature; +162 K with its sign), or 120 K (23%; +40 K) if their carbon can become graphite, against 85 K for guessing their median. Many of the published ones are only upper bounds, and one is disputed. On the old cases, which are no test of the changes, it grew the metal in 19 of the 24 that did (RPBE in 4, and rev-vdW-DF2 in 2 if every adsorbate crowds every other), and wrongly in 3 of the 11 that didn't. It was off by 78 K (16%; +58 K) in 18 lowest reported temperatures of growth, against 47 K for guessing, and by 267 K (50%; +255 K) in 8 of decomposition, or 126 K (24%; +37 K) with graphite, against 86 K. Temperatures outside 50 to 650 °C count as those ends, and without graphite 9 of the 15 precursors didn't decompose below 650 °C. Most of the processes that grew the metal burn the ligands of Ru, Rh or Ir, and none confirms the model's growth from a chloride, or of a silicide or an aluminide.", "The model also missed our pass mark on published processes for Co, Cu, Ni, Pt, W and four nitrides, with no silicide or aluminide among them. They were listed beforehand, but the model was then changed after runs on closely related cycles, and a few weren't calculated. In rev-vdW-DF2 it grew the metal in 13 of 15 that did (7 if every adsorbate crowds every other, and 4 in RPBE), though two of those were only a Cu precursor's own decomposition. The count stayed at 13 until more of nitrogen's steps were added, which made it 14, but that came after these results had been seen, so the gain is no test. It grew the metal in just 2 of 12 more that had been set aside as poorer tests. It grew a conducting nitride in 2 of 10 that did, and only from 450 °C. Of 28 that gave an oxide, another nitride or nothing, it wrongly grew the conductor in 11 (4 with that crowding), and nothing in 14. With O₂ or O₃ as the only co-reactant, all 12 processes of Co, Cu, Ni and W really gave oxides, but it gave the metal in 7. It was off by a mean 122 K (23% of the absolute temperature; +89 K with its sign) in 11 lowest reported temperatures of growth, most of all on the nitrides, against 79 K for guessing their median. In 11 temperatures of decomposition, many only bounds and none on Cu or Ni, it was off by 264 K (51%; +264 K), or 135 K (26%; +84 K) with graphite, against 66 K. Those figures count as 650 °C the 2 that didn't grow below that, and the 7 that didn't decompose (1 with graphite).", "Against the tabulated enthalpies of 26 whole reactions of 12 precursors (halides, carbonyls and RuO₄), for each molecule of precursor, the mean absolute error was 1.57 eV (47% of the mean size) in rev-vdW-DF2, 1.59 (47%) in r²SCAN+rVV10, 1.94 (57%) in optB88-vdW and 1.76 (52%) in RPBE. Every one was too far uphill in every method, so the methods' spread doesn't show this error. VASP repeated three of them in all but RPBE, and was a further 0.05 to 0.36 eV uphill (2% to 13% of the error). In rev-vdW-DF2, 93 differences between them of over 0.3 eV (5.1 on average) were 15% off, and 95% had the right sign. So rev-vdW-DF2 missed our pass mark (0.5 eV and 15%). For 3 that burn two precursors' ligands, the mean absolute error was 5.53 eV (8.9% of the mean size) in rev-vdW-DF2, 4.46 (7.1%) in r²SCAN+rVV10, 5.67 (9.1%) in optB88-vdW and 4.88 (7.8%) in RPBE. So rev-vdW-DF2 missed our pass mark (the same).", "Against 15 barriers of small molecules on Ru, Rh, Ir and NiAl, derived from measurements (three are those of functionals that match molecular beams, one of them RPBE), the mean absolute error was 0.41 eV (46% of the mean size) in rev-vdW-DF2, 0.50 (55%) in r²SCAN+rVV10, 0.35 (39%) in optB88-vdW and 0.16 (18%) in RPBE. On average rev-vdW-DF2 put the 7 from the gas 0.56 eV (77%) too low, the 5 splittings on the surface 0.29 eV (31%) too low and the 3 recombinations 0.28 eV (22%) too high. In rev-vdW-DF2, 29 differences between them of over 0.2 eV (0.87 on average) were 58% off, and 86% had the right sign. So rev-vdW-DF2 missed our pass mark (0.2 eV and 25%, with differences under 50% off and 85% right in sign). RPBE met it. Trends between faces are barely tested. No measured case had a halogen, a precursor or a large ligand, or was on Mo or a silicide.", "Against 9 binding energies of H, O and small molecules on Ru, Rh and Ir, derived from measurements, the mean absolute error was 0.33 eV (29% of the mean size) in rev-vdW-DF2, 0.49 (43%) in r²SCAN+rVV10, 0.33 (29%) in optB88-vdW and 0.29 (25%) in RPBE. In rev-vdW-DF2, all of them were too strong. RPBE's error is mostly that of NH₃ and two alkanes, which it binds too weakly or not at all. In rev-vdW-DF2, 7 differences between them of over 0.2 eV (0.61 on average) were 25% off, and 100% had the right sign. So rev-vdW-DF2 missed our pass mark (0.2 eV and 25%, with differences under 50% off and 85% right in sign). Trends between faces are barely tested. No measured case had a halogen, a precursor or a large ligand, or was on Mo or a compound."], "this_network": {"fragments": 28, "steps": {"with a saddle": 41}, "layers": 7}, "how_steps_are_given": "Each functional's list is the reaction energy and the barrier (electronic, in eV), and log10 of the rate constant per second at 200, 300 and 400 °C. All are for the bare face, and count from reactants that lie apart, so crowding changes them. A rate is the constant times each reactant's coverage, and a landing's is for one site at its dose's pressure. The bonds and the prefactor are rev-vdW-DF2's, and the prefactor goes with the electronic barrier at 300 °C. The lists of fastest steps rank only scissions, chosen transfers and desorption, and not additions or most other reverse steps, which may be faster.", "cycle": {"simulation": "rev-vdW-DF2's at 200 °C", "outcome": "self-limited growth", "its last cycle's balance for each Ni atom, to two figures, without traces but with side reactions, which an endless supply of gas can make huge": "Ni(CH2CHCH2)2(g) + 4.4 H2(g) → Ni(s) + 0.63 C2H4(g) + 0.42 C2H2(g) + 3.8 CH4(g)", "doubt": "For its gases to leave at 200 °C, the model's crowding has to weaken their binding: C2H2's by at least 1.1 eV. On a real face they may stay, or react in another way.", "route": "One closed route along that cycle's net flows, for one unit of Ni. Others run beside it, so its net reaction needn't be the balance.", "net": {"reaction": "Ni(CH2CHCH2)2(g) + 7 H2(g) → Ni(s) + 6 CH4(g)", "electronic energy, and free energy at 200, 300 and 400 °C with each gas at 1 bar, in eV": {"rev-vdW-DF2": [-7.31, -5.28, -5.08, -4.85], "r²SCAN+rVV10": [-8.07, -6.04, -5.84, -5.61], "optB88-vdW": [-7.27, -5.24, -5.04, -4.81], "RPBE": [-7.76, -5.73, -5.53, -5.3]}, "agreement": "The functionals agree on the sign at 300 °C, where they differ by up to 0.80 eV, or 15% of its mean size.", "by_other_methods": {"about": "Enthalpy at 298 K, partly from measurement. The gases and the solid's free atoms are in each method, in Gaussians, with rev-vdW-DF2's vibrations. The atoms condense by their elements' measured enthalpies of sublimation (CRC Handbook, 2000), and a compound forms from its elements in rev-vdW-DF2. It has no spin–orbit coupling, whose lowering of a heavy atom would put deposition further downhill. No rate or simulation uses it. Against the tabulated enthalpies of 12 reductions of gaseous halides and oxides by H₂, the mean absolute error was 0.46 eV (20% of the mean size) in ωB97M-V, 0.55 (23%) in ωB97M(2) and 0.35 (15%) in CCSD(T). So ωB97M-V missed our pass mark (0.5 eV and 15%). On the 26 reactions by which the slabs' methods were checked, the mean absolute error was 0.72 eV (21% of the mean size) in ωB97M-V, 0.85 (25%) in ωB97M(2) and 0.32 (9.4%) in CCSD(T). On the 3 that burn ligands, the mean absolute error was 1.68 eV (2.7% of the mean size) in ωB97M-V, 1.68 (2.7%) in ωB97M(2) and 0.32 (2.1%) in CCSD(T) (on the 1 that gave a value). No scored case had Rh or Ir. The double hybrid ωB97M(2) can break down on Ni and Co complexes: it gives 4.0 eV for Ni(CO)4 → Ni + 4 CO, over twice CCSD(T)'s 1.9. No scored case had Co.", "enthalpy_at_25_°C_eV": {"CCSD(T)": -6.49, "ωB97M-V": -7.55, "ωB97M(2)": -5.78}}}, "doses": [{"dose": "Ni(CH2CHCH2)2", "sum": "Ni(CH2CHCH2)2(g) → Ni(s) + 7/2 H2(g) + 3 CHC*", "steps": [{"step": "Ni(CH2CHCH2)2(g) → Ni(CH2CHCH2)2*", "rev-vdW-DF2": [-2.07, 0.0, 3.8, 3.8, 3.8], "r²SCAN+rVV10": [-2.34, 0.0, 3.8, 3.8, 3.8], "optB88-vdW": [-1.94, 0.0, 3.8, 3.8, 3.8], "RPBE": [-0.03, 0.0, -0.3, -0.4, -0.4]}, {"step": "Ni(CH2CHCH2)2* → Ni(CH2CHCH2)* + CH2CHCH2*", "note": "Its top is the highest of several saddles.", "rev-vdW-DF2": [-0.16, 0.36, 9.3, 10.0, 10.5], "r²SCAN+rVV10": [-0.11, 0.38, 9.1, 9.8, 10.3], "optB88-vdW": [-0.21, 0.27, 10.2, 10.7, 11.1], "RPBE": [-0.51, 0.33, 9.6, 10.3, 10.7], "bonds_at_the_saddle": "Ni–C 3.30 Å", "log10_prefactor": 13.1}, {"step": "Ni(CH2CHCH2)* → Ni* + CH2CHCH2*", "rev-vdW-DF2": [0.11, 0.42, 7.8, 8.5, 9.0], "r²SCAN+rVV10": [-0.05, 0.32, 8.9, 9.4, 9.8], "optB88-vdW": [0.26, 0.46, 7.4, 8.1, 8.7], "RPBE": [0.72, 0.9, 2.7, 4.3, 5.4], "bonds_at_the_saddle": "Ni–C 2.65 Å", "log10_prefactor": 12.2}, {"step": "CH2CHCH2* → CH2CHCH* + H*", "times": "2", "rev-vdW-DF2": [0.0, 0.55, 8.3, 9.1, 9.7], "r²SCAN+rVV10": [0.01, 0.59, 7.9, 8.8, 9.4], "optB88-vdW": [0.04, 0.6, 7.8, 8.7, 9.4], "RPBE": [0.07, 0.62, 7.5, 8.5, 9.2], "bonds_at_the_saddle": "C–H 1.75 Å", "log10_prefactor": 14.0}, {"step": "CH2CHCH* → CHCHCH* + H*", "times": "2", "rev-vdW-DF2": [-0.13, 0.45, 9.5, 10.1, 10.6], "r²SCAN+rVV10": [-0.06, 0.5, 8.9, 9.7, 10.3], "optB88-vdW": [-0.11, 0.49, 9.0, 9.8, 10.3], "RPBE": [-0.05, 0.51, 8.8, 9.6, 10.2], "bonds_at_the_saddle": "C–H 1.70 Å", "log10_prefactor": 14.1}, {"step": "CHCHCH* → C2H2* + CH*", "times": "2", "rev-vdW-DF2": [-0.28, 0.75, 5.2, 6.6, 7.6], "r²SCAN+rVV10": [-0.17, 0.81, 4.7, 6.1, 7.1], "optB88-vdW": [-0.23, 0.83, 4.5, 6.0, 7.0], "RPBE": [-0.25, 0.81, 4.7, 6.1, 7.2], "bonds_at_the_saddle": "C–C 1.98 Å", "log10_prefactor": 13.2}, {"step": "2 CH* → C2H2*", "rev-vdW-DF2": [-0.32, 0.75, 5.0, 6.5, 7.4], "r²SCAN+rVV10": [-0.52, 0.66, 6.0, 7.3, 8.1], "optB88-vdW": [-0.28, 0.78, 4.6, 6.1, 7.2], "RPBE": [-0.31, 0.78, 4.7, 6.2, 7.2], "bonds_at_the_saddle": "C–C 1.90 Å", "log10_prefactor": 13.0}, {"step": "C2H2* → CHC* + H*", "times": "3", "rev-vdW-DF2": [0.31, 1.13, 2.9, 4.8, 6.1], "r²SCAN+rVV10": [0.29, 1.13, 2.9, 4.8, 6.2], "optB88-vdW": [0.34, 1.17, 2.4, 4.4, 5.8], "RPBE": [0.39, 1.24, 1.7, 3.9, 5.3], "bonds_at_the_saddle": "C–H 1.77 Å", "log10_prefactor": 14.7}, {"step": "2 H* → H2*, with no saddle by assumption", "times": "7/2", "note": "Many starts of H2* fell apart as they relaxed on the learned potential PET-MAD, so the simulation lets it split and rejoin with no saddle, beside any path that has one. DFT didn't test that.", "reaction_energy_eV": {"rev-vdW-DF2": 0.82, "r²SCAN+rVV10": 0.85, "optB88-vdW": 0.79, "RPBE": 0.76}}, {"step": "H2* → H2(g)", "times": "7/2", "rev-vdW-DF2": [0.26, 0.26, 11.8, 12.2, 12.4], "r²SCAN+rVV10": [0.35, 0.35, 10.9, 11.4, 11.7], "optB88-vdW": [0.2, 0.2, 12.5, 12.7, 12.9], "RPBE": [0.0, 0.0, 13.0, 13.1, 13.1], "log10_prefactor": 14.4}, {"step": "Ni* → Ni(s)", "reaction_energy_eV": {"rev-vdW-DF2": -1.17, "r²SCAN+rVV10": -1.26, "optB88-vdW": -1.11, "RPBE": -1.05}}]}, {"dose": "H2", "sum": "21/2 H2(g) + 3 CHC* → 6 CH4(g)", "steps": [{"step": "H2(g) → H2*", "times": "21/2", "rev-vdW-DF2": [-0.26, 0.0, 5.8, 5.7, 5.7], "r²SCAN+rVV10": [-0.35, 0.0, 5.8, 5.7, 5.7], "optB88-vdW": [-0.2, 0.0, 5.8, 5.7, 5.7], "RPBE": [0.0, 0.0, 4.2, 4.4, 4.5]}, {"step": "H2* → 2 H*, with no saddle by assumption", "times": "21/2", "note": "Many starts of H2* fell apart as they relaxed on the learned potential PET-MAD, so the simulation lets it split and rejoin with no saddle, beside any path that has one. DFT didn't test that.", "reaction_energy_eV": {"rev-vdW-DF2": -0.82, "r²SCAN+rVV10": -0.85, "optB88-vdW": -0.79, "RPBE": -0.76}}, {"step": "CHC* + H* → C2H2*", "times": "3", "rev-vdW-DF2": [-0.31, 0.82, 5.1, 6.6, 7.7], "r²SCAN+rVV10": [-0.29, 0.84, 4.9, 6.5, 7.6], "optB88-vdW": [-0.34, 0.83, 4.9, 6.5, 7.6], "RPBE": [-0.39, 0.85, 4.8, 6.3, 7.5], "bonds_at_the_saddle": "C–H 1.77 Å", "log10_prefactor": 13.8}, {"step": "C2H2* → 2 CH*", "times": "3", "rev-vdW-DF2": [0.32, 1.07, 2.0, 4.0, 5.3], "r²SCAN+rVV10": [0.52, 1.18, 0.8, 2.9, 4.4], "optB88-vdW": [0.28, 1.07, 2.0, 4.0, 5.3], "RPBE": [0.31, 1.09, 1.8, 3.8, 5.2], "bonds_at_the_saddle": "C–C 1.90 Å", "log10_prefactor": 13.3}, {"step": "CH* + H* → CH2*", "times": "6", "rev-vdW-DF2": [0.38, 0.66, 6.4, 7.7, 8.6], "r²SCAN+rVV10": [0.29, 0.65, 6.6, 7.9, 8.7], "optB88-vdW": [0.36, 0.67, 6.3, 7.6, 8.5], "RPBE": [0.33, 0.65, 6.6, 7.9, 8.7], "bonds_at_the_saddle": "C–H 1.67 Å", "log10_prefactor": 13.6}, {"step": "CH2* + H* → CH3*", "times": "6", "rev-vdW-DF2": [-0.02, 0.63, 6.8, 8.0, 8.9], "r²SCAN+rVV10": [-0.12, 0.62, 6.9, 8.1, 8.9], "optB88-vdW": [-0.07, 0.63, 6.8, 8.0, 8.9], "RPBE": [-0.12, 0.61, 7.0, 8.2, 9.0], "bonds_at_the_saddle": "C–H 1.74 Å", "log10_prefactor": 13.5}, {"step": "CH3* + H* → CH4*", "times": "6", "rev-vdW-DF2": [0.14, 0.92, 4.3, 6.1, 7.4], "r²SCAN+rVV10": [0.25, 1.09, 2.4, 4.6, 6.1], "optB88-vdW": [-0.02, 0.85, 5.0, 6.7, 7.9], "RPBE": [-0.42, 0.72, 6.4, 7.8, 8.9], "bonds_at_the_saddle": "C–H 1.56 Å", "log10_prefactor": 14.1}, {"step": "CH4* → CH4(g)", "times": "6", "rev-vdW-DF2": [0.13, 0.13, 11.5, 11.5, 11.5], "r²SCAN+rVV10": [0.16, 0.16, 11.1, 11.2, 11.3], "optB88-vdW": [0.17, 0.17, 11.0, 11.1, 11.2], "RPBE": [-0.08, 0.0, 13.0, 13.1, 13.0], "log10_prefactor": 12.7}]}]}, "competing_reactions": {"fastest_steps_of_each_reactant_and_ligand": {"Ni(CH2CHCH2)2*": [{"step": "Ni(CH2CHCH2)2* → Ni(CH2CHCH2)* + CH2CHCH2*", "values": "as above"}, {"step": "Ni(CH2CHCH2)2* → Ni(CH2CHCH2)(CH2CHCH)* + H*", "rev-vdW-DF2": [-0.48, 0.53, 8.9, 9.7, 10.3], "r²SCAN+rVV10": [-0.52, 0.54, 8.9, 9.7, 10.3], "optB88-vdW": [-0.47, 0.57, 8.6, 9.4, 10.0], "RPBE": [-0.61, 0.6, 8.2, 9.2, 9.8], "bonds_at_the_saddle": "C–H 1.74 Å", "log10_prefactor": 14.4}, {"step": "Ni(CH2CHCH2)2* + H* → Ni(CH2CHCH2)* + CH3CHCH2*", "note": "Its top is the highest of several saddles.", "rev-vdW-DF2": [0.09, 1.1, 1.6, 3.6, 5.1], "r²SCAN+rVV10": [0.2, 1.1, 1.6, 3.7, 5.2], "optB88-vdW": [-0.09, 1.1, 1.6, 3.7, 5.2], "RPBE": [-0.59, 1.1, 1.6, 3.7, 5.2], "bonds_at_the_saddle": "Ni–C 2.07 Å, C–H 1.51 Å", "log10_prefactor": 13.4}, {"step": "Ni(CH2CHCH2)2* → Ni(CH2CHCH2)2(g)", "rev-vdW-DF2": [2.07, 2.07, -4.6, -0.7, 2.0], "r²SCAN+rVV10": [2.34, 2.34, -7.5, -3.1, 0.0], "optB88-vdW": [1.94, 1.94, -3.2, 0.5, 3.0], "RPBE": [0.03, 0.03, 13.0, 13.1, 13.1], "log10_prefactor": 17.6}], "H2*": [{"step": "H2* → 2 H*", "rev-vdW-DF2": [-0.82, 0.07, 13.0, 13.1, 13.1], "r²SCAN+rVV10": [-0.85, 0.07, 13.0, 13.1, 13.1], "optB88-vdW": [-0.79, 0.1, 12.8, 12.9, 12.9], "RPBE": [-0.76, 0.09, 12.9, 13.0, 13.0], "bonds_at_the_saddle": "H–H 1.13 Å", "log10_prefactor": 13.7}, {"step": "H2* → H2(g)", "values": "as above"}], "CH2CHCH2*": [{"step": "CH2CHCH2* → CH2CHCH* + H*", "values": "as above"}]}, "the_precursor_alone": {"about": "One dose and purge of the precursor on the clean face at 400 °C, in rev-vdW-DF2's simulation.", "gases_given_off_less_taken_up_per_nm2": {"C2H2(g)": 24, "H2(g)": 24, "Ni(CH2CHCH2)2(g)": -9.5}, "left_on_each_nm2": {"C2*": 4.7, "C*": 0.093}, "one_of_its_routes": "Ni(CH2CHCH2)2(g) → Ni(s) + 3 C2H2(g) + 2 H2(g)", "steps": [{"step": "Ni(CH2CHCH2)2(g) → Ni(CH2CHCH2)2*", "values": "as above"}, {"step": "Ni(CH2CHCH2)2* → Ni(CH2CHCH2)(CH2CHCH)* + H*", "values": "as above"}, {"step": "Ni(CH2CHCH2)(CH2CHCH)* → Ni(CH2CHCH2)* + CH2CHCH*", "rev-vdW-DF2": [0.31, 0.48, 7.5, 8.3, 8.9], "r²SCAN+rVV10": [0.43, 0.43, 8.3, 8.9, 9.4], "optB88-vdW": [0.3, 0.52, 7.1, 7.9, 8.6], "RPBE": [0.16, 0.76, 4.6, 5.9, 6.8], "bonds_at_the_saddle": "Ni–C 3.12 Å", "log10_prefactor": 12.5}, {"step": "Ni(CH2CHCH2)* → Ni* + CH2CHCH2*", "values": "as above"}, {"step": "CH2CHCH2* → CH2CHCH* + H*", "values": "as above"}, {"step": "CH2CHCH* → CHCHCH* + H*", "times": "2", "values": "as above"}, {"step": "CHCHCH* → C2H2* + CH*", "times": "2", "values": "as above"}, {"step": "2 CH* → C2H2*", "values": "as above"}, {"step": "C2H2* → C2H2(g)", "times": "3", "rev-vdW-DF2": [2.83, 2.83, -12.8, -7.6, -4.0], "r²SCAN+rVV10": [2.99, 2.99, -14.6, -9.1, -5.3], "optB88-vdW": [2.65, 2.65, -10.9, -6.1, -2.7], "RPBE": [1.99, 1.99, -3.9, -0.3, 2.2], "log10_prefactor": 17.2}, {"step": "2 H* → H2*, with no saddle by assumption", "times": "2", "values": "as above"}, {"step": "H2* → H2(g)", "times": "2", "values": "as above"}, {"step": "Ni* → Ni(s)", "values": "as above"}]}, "by_thermodynamics": {"about": "Each reactant's most favourable overall reaction by itself or with the film, whatever its rate, among the calculated solids and this network's gases, by rev-vdW-DF2's free energy at 300 °C.", "Ni(CH2CHCH2)2": {"reaction": "Ni(CH2CHCH2)2(g) → Ni(s) + 7/2 C(s) + 5/2 CH4(g)", "electronic energy, and free energy at 200, 300 and 400 °C with each gas at 1 bar, in eV": {"rev-vdW-DF2": [-3.86, -4.63, -4.77, -4.91], "r²SCAN+rVV10": [-4.01, -4.77, -4.92, -5.06], "optB88-vdW": [-3.89, -4.66, -4.8, -4.94], "RPBE": [-3.27, -4.04, -4.18, -4.32]}, "agreement": "The functionals agree on the sign at 300 °C, where they differ by up to 0.74 eV, or 16% of its mean size."}, "H2": "none"}, "decomposition_in_the_gas": {"method": "Single points in Gaussian bases in our DFT code, on PBE0-D3(BJ) structures, for the single steps that a search with the learned potential OrbMol-v2 found likeliest. Saddles have transition-state theory's rates, and bonds that break without one a ceiling, from rejoining at every collision. The rates are for 10 Pa of the vapour in 100 Pa of N2, and are forward ones alone, so less is lost where the products rejoin. Surfaces, chains and routes of several steps aren't counted, and can be far faster. Against 5 measured rates of silanes' and aluminium alkyls' eliminations at high pressure, the rates were off by a mean factor of 18.1 in ωB97M-V, 19.8 in PBE0-D3(BJ) and 86.0 in r²SCAN-D4. As free-energy barriers, in ωB97M-V, 8 differences between them of over 0.2 eV (0.68 on average) were 29% off, and 100% had the right sign. So ωB97M-V missed our pass mark (tenfold, with differences under 50% off and 85% right in sign). No transition metal's rate was checked, nor the slowing at low pressure. These rates aren't in the simulation.", "Ni(CH2CHCH2)2": {"fastest_at_400_°C": "Ni(CH2CHCH2)2 → Ni + CH2CHCH2CH2CHCH2", "doubts": ["Some of these results are doubtful; see the notes after them."], "log10 of a ceiling on the calculated channels' forward rate per second at 200, 300 and 400 °C": {"ωB97M-V": [-9.1, -4.5, -1.2], "PBE0-D3(BJ)": [-11.0, -6.0, -2.5], "r²SCAN-D4": [-18.6, -11.8, -7.0], "ωB97M(2)": [-25.7, -17.7, -12.1], "CCSD(T)": [-18.4, -12.1, -7.7]}, "notes_on_the_results": {"doubts": ["The fastest channel, Ni(CH2CHCH2)2 → Ni + CH2CHCH2CH2CHCH2, needs a change of spin, so its real rate may be lower by many powers of ten.", "ωB97M-V's energy of Ni(CH2CHCH2)2 → Ni + CH2CHCH2CH2CHCH2 is 84 kJ/mol below CCSD(T)'s 334 (both electronic), so the main value is unsure.", "The energy of Ni(CH2CHCH2)2 → Ni + CH2CHCH2CH2CHCH2 by ωB97M(2) lies 66 kJ/mol outside the other functionals' 250 to 357 (all electronic). Either side may be wrong."]}}, "H2": {"fastest_at_400_°C": "H2 → 2 H", "log10 of a ceiling on the calculated channels' forward rate per second at 200, 300 and 400 °C": {"ωB97M-V": [-39.8, -31.6, -25.8], "PBE0-D3(BJ)": [-38.0, -30.1, -24.5], "r²SCAN-D4": [-39.4, -31.3, -25.6], "ωB97M(2)": [-39.8, -31.6, -25.8], "CCSD(T)": [-40.2, -31.9, -26.1]}}}}, "simulated_growth": {"about": "Simulated every 25 °C. Growth is the metal's atoms a nm² in the last cycle, and counts from 0.15. It's unlimited, as in chemical vapour deposition, if it's over 30 or if a dose of the precursor by itself still deposits over a quarter as much after 200 to 1,900 s of it, on the shared steps, which lack any traps or routes that this cycle's add. That deposit may then still be changing, by tenfold or more. What one reactant deposits otherwise is named at about that share, and etching is a net loss of the metal. Such rates assume an endless supply of gas. Self-limited growth needn't be saturated, since the cycle may clear the residues that stop a reactant by itself. A window is where growth is self-limited, the metal's share of the deposit is within 9 at.% of the film's, the precursor doesn't go on depositing with its residues, and no foreign solid is named. One is named only if it's favoured at the end of every dose (in unlimited growth, of the precursor's), among the elements and the incomplete set of compounds, nearly all binary, that were calculated. The face also has to hold over one atom a nm² of each of its foreign elements, even if only in whole ligands, so a solid may be favoured within a window too. Of several, the one that gains most for each of its atoms is named, though another may be more stable. Wherever growth passed those tests as self-limited, up to five cycles were also run with the precursor's dose 100 times as long, and likewise with that of any co-reactant with Al or Zn. The precursor's part of a deposit is its metal, and that co-reactant's is all the rest. Unless that part was then under 4.5 atoms a nm², or under 7.5 times the usual growth, whole runs followed with the dose 10 and 100 times as long, and one that swings gives its mean. A rise from one length to the next is steep if each usual dose's length adds over 0.15 atoms a nm², and over a quarter of the usual growth. Growth doesn't count as self-limited where that part passes 45 atoms a nm² (80 for the precursor on a metal, with a co-reactant of Si or B, or with one of Al or Zn where the precursor alone deposits under 0.15) with or after a steep rise, even if it then levels off. Where the hundredfold dose gave under 45, but over 13.5 and over 22.5 times the usual growth, a dose 1,000 times as long was run too, which counts only if its own rise is steep. All those runs start from the clean face, which a longer dose can poison sooner, so a rise can be missed. The amounts are given up to 400 °C, and not for the further runs. All four functionals put every checked deposition from a halide, a carbonyl or RuO4 too far uphill, by about half of its enthalpy's mean size, so a lack of growth, or etching, may be false even where they agree.", "doubt": "The precursor's carbon has no sink in the model's main runs, so any that stays shuts the face, and limits the growth by assumption. A lack of deposition by the precursor alone, or a window's upper end, is therefore no sign that it's stable. In the other limit, if its carbon can also become graphite with no barrier, which may be too easy, the precursor alone first goes on depositing at 150 °C in rev-vdW-DF2. Only bare C atoms and chains become graphite, so any other fragments can jam the face, and delay that by over 100 K.", "rev-vdW-DF2": {"outcomes": {"50 to 100 °C": "no growth of Ni, with solid C favoured", "125 °C": "self-limited growth, with solid C favoured", "150 to 225 °C": "self-limited growth", "250 °C": "growth; the deposit rises steeply with a longer dose of Ni(CH2CHCH2)2, to several layers", "275 to 400 °C": "unlimited growth, with solid C favoured", "425 to 475 °C": "unlimited growth, with solid C favoured; the precursor by itself deposits more if its residues can form Ni3C (which is unstable to its elements at 300 °C, and so stands for an impure film)", "500 to 650 °C": "unlimited growth, with solid C favoured"}, "°C": [100, 150, 200, 250, 300, 350, 400], "Ni in a cycle": [0.12, 1.8, 1.9, 2.4, 3.6, 5.9, 9.5], "Ni from the precursor alone, with no sink for its carbon": [0, 0.011, 0.11, 0.49, 1.3, 3.2, 7.0], "Ni from the precursor alone, if its residues can form solids, and its carbon graphite, with no barrier": [0, 0.76, 9.8, 160, 1800, 14000, 76000], "atoms a nm² in a cycle with longer doses of Ni(CH2CHCH2)2": {"200 °C": {"times as long": [1, 10, 100], "Ni": [1.9, 3.0, 14]}, "225 °C": {"times as long": [1, 10, 100], "Ni": [2.1, 5.0, 35]}, "250 °C": {"times as long": [1, 10, 100], "Ni": [2.4, 8.3, 67]}}, "C left in broken ligands by its first dose": [10, 11, 9.6, 9.5, 9.5, 9.5, 9.5], "at_100_°C_where_the_cycles_give_no_growth": {"left_on_each_nm2": {"C2H2*": 4.3, "CHC*": 0.34, "H*": 0.28}, "most_limiting_step": "C2H2* → 2 CH*, in the dose and purge of H2. Its barrier on the bare face is 1.07 eV. Made ten times faster both ways, it raises the growth a few cycles later from 0.12 to 0.23, the most of 20 tried that pile up no residue. Over the last 20 of 200 more cycles the mean growth is 0.23 with that haste, and 0.12 without."}}, "r²SCAN+rVV10": {"outcomes": {"50 to 75 °C": "no growth of Ni", "100 °C": "no growth of Ni, with solid C favoured", "125 to 150 °C": "self-limited growth, with solid C favoured", "175 to 300 °C": "self-limited growth", "325 °C": "growth; the deposit rises steeply with a longer dose of Ni(CH2CHCH2)2, to several layers", "350 to 650 °C": "unlimited growth, with solid C favoured"}, "°C": [100, 150, 200, 250, 300, 350, 400], "Ni in a cycle": [0.12, 1.6, 1.8, 1.8, 2.4, 3.4, 4.1], "Ni from the precursor alone, with no sink for its carbon": [0, 0, 0.0081, 0.043, 0.26, 1.2, 2.2], "Ni from the precursor alone, if its residues can form solids, and its carbon graphite, with no barrier": [0, 0.62, 8.5, 140, 1700, 13000, 74000], "atoms a nm² in a cycle with longer doses of Ni(CH2CHCH2)2": {"275 °C": {"times as long": [1, 10, 100], "Ni": [2.0, 4.1, 25]}, "300 °C": {"times as long": [1, 10, 100], "Ni": [2.4, 7.3, 57]}, "325 °C": {"times as long": [1, 10, 100], "Ni": [2.9, 13, 110]}}, "C left in broken ligands by its first dose": [10, 11, 9.7, 9.5, 9.5, 9.5, 9.5], "at_100_°C_where_the_cycles_give_no_growth": {"left_on_each_nm2": {"C2H2*": 4.7, "H*": 3.7, "CHC*": 0.05}, "most_limiting_step": "2 CH* → C2H2*, in the dose and purge of Ni(CH2CHCH2)2. Its barrier on the bare face is 0.66 eV. Made ten times faster both ways, it raises the growth a few cycles later from 0.12 to 0.43, the most of 18 tried that pile up no residue. Over the last 20 of 200 more cycles the mean growth is 0.43 with that haste, and 0.12 without."}}, "optB88-vdW": {"outcomes": {"50 to 125 °C": "no growth of Ni, with solid C favoured", "150 to 200 °C": "self-limited growth", "225 °C": "growth; the deposit rises steeply with a longer dose of Ni(CH2CHCH2)2, to several layers", "250 to 650 °C": "unlimited growth, with solid C favoured"}, "°C": [100, 150, 200, 250, 300, 350, 400], "Ni in a cycle": [0, 2.1, 2.4, 4.6, 18, 51, 78], "Ni from the precursor alone, with no sink for its carbon": [0, 0.051, 0.25, 2.0, 14, 46, 75], "Ni from the precursor alone, if its residues can form solids, and its carbon graphite, with no barrier": [0.0069, 0.29, 5.3, 67, 790, 6300, 36000], "atoms a nm² in a cycle with longer doses of Ni(CH2CHCH2)2": {"200 °C": {"times as long": [1, 10, 100], "Ni": [2.4, 5.4, 36]}, "225 °C": {"times as long": [1, 10, 100], "Ni": [3.0, 12, 99]}}, "still_changing_in_the_last_cycle": "50 °C", "earlier_cycles_that_did_grow_where_the_last_doesn't,_if_ten_or_more": {"50 °C": 57, "75 °C": 15}, "C left in broken ligands by its first dose": [13, 11, 9.5, 9.5, 9.5, 9.5, 9.5], "at_125_°C_where_the_cycles_give_no_growth": {"left_on_each_nm2": {"CH3C*": 6.6, "C2H2*": 0.65, "CHC*": 0.32}, "most_limiting_step": "CH2CH* + H* → C2H4*, in the dose and purge of H2. Its barrier on the bare face is 0.58 eV. Made ten times faster both ways, it raises the growth a few cycles later from 0.024 to 1, the most of 19 tried that pile up no residue. Over the last 20 of 200 more cycles the mean growth is 0.99 with that haste, and 0.024 without."}}, "RPBE": {"outcomes": {"50 to 575 °C": "no growth of Ni", "600 to 625 °C": "unlimited growth", "650 °C": "unlimited growth, with solid C favoured"}, "°C": [100, 150, 200, 250, 300, 350, 400], "Ni in a cycle": [0, 0, 0.0061, 0.011, 0.019, 0.03, 0.045], "Ni from the precursor alone, with no sink for its carbon": [0, 0, 0, 0, 0.0069, 0.012, 0.02], "Ni from the precursor alone, if its residues can form solids, and its carbon graphite, with no barrier": [0, 0, 0.0061, 0.011, 0.019, 0.031, 0.047], "C left in broken ligands by its first dose": [0.0079, 0.019, 0.036, 0.067, 0.11, 0.18, 0.27], "at_400_°C_where_the_cycles_give_no_growth": {"left_on_each_nm2": {}, "most_limiting_step": "Ni(CH2CHCH2)2* → Ni(CH2CHCH2)* + CH2CHCH2*, in the dose and purge of Ni(CH2CHCH2)2. Its barrier on the bare face is 0.33 eV. Made ten times faster both ways, it raises the growth a few cycles later from 0.045 to 0.31, the most of 19 tried that pile up no residue. Over the last 20 of 200 more cycles the mean growth is 0.31 with that haste, and 0.045 without."}}, "rev-vdW-DF2, if every adsorbate crowds every other": {"50 to 125 °C": "no growth of Ni, with solid C favoured", "150 °C": "self-limited growth, with solid C favoured", "175 to 225 °C": "self-limited growth", "250 to 650 °C": "unlimited growth, with solid C favoured"}}, "one_simulated_cycle": {"about": "Cycle 3 of rev-vdW-DF2's simulation at 200 °C, on each nm². Only the largest amounts are given.", "doses": [{"dose": "Ni(CH2CHCH2)2", "gases_given_off_less_taken_up": {"H2(g)": 6.0, "Ni(CH2CHCH2)2(g)": -1.9, "C2H2(g)": 0.78, "CH3CHCH2(g)": 0.0097}, "left_after_its_purge": {"CHC*": 4.1, "C2H2*": 0.44, "C2*": 0.22}}, {"dose": "H2", "gases_given_off_less_taken_up": {"H2(g)": -14, "CH4(g)": 7.1, "C2H4(g)": 1.2, "CH3CHCH2(g)": 0.036}, "left_after_its_purge": {}}]}, "simulated_window_up_to_400_°C": {"rev-vdW-DF2": "150 to 225 °C", "r²SCAN+rVV10": "175 to 300 °C", "optB88-vdW": "150 to 200 °C", "RPBE": "none", "agreement": "The functionals disagree on whether there is one.", "rev-vdW-DF2, if every adsorbate crowds every other": "175 to 225 °C", "what the precursor's own deposition leaves of each window if its carbon can also become graphite with no barrier": {"rev-vdW-DF2": "none", "r²SCAN+rVV10": "none", "optB88-vdW": "150 °C"}, "caveat": "Within rev-vdW-DF2's window, a long dose of the precursor by itself favours solid C. It might go on decomposing on that solid, which the model can't show, so a real window may end far lower.", "solids_within_a_cycle": "At 200 °C rev-vdW-DF2 favours solid C after Ni(CH2CHCH2)2, by 1.19 eV an atom. The model keeps such atoms on top, for another dose to remove, so a real film may be less pure, or that solid.", "self-limited growth, without the window's other conditions": {"rev-vdW-DF2": "125 to 225 °C", "r²SCAN+rVV10": "125 to 300 °C", "optB88-vdW": "150 to 200 °C", "RPBE": "none"}}}